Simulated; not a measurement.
{"formula": "InGaAs2", "space_group": "P-4m2", "property": "electric field gradients and quadrupole couplings", "method": {"name": "r²SCAN+rVV10", "program": "dft", "known_error": "In our tests on 74 crystals, 83 quadrupole couplings of various elements lay typically 10% from the measured ones, and within 25% four times in five, though small ones can be far off."}, "notes": ["The gradients are for atoms at rest. Vzz is the tensor's principal value of largest size. A coupling is the size of eQVzz/h, for the isotope's tabulated quadrupole moment Q (Stone, IAEA, INDC(NDS)-0833, 2021).", "Spin–orbit coupling is left out, which can move the gradients at and beside In. In our tests it moved some heavy elements' by next to nothing, and Bi's in Bi₂Se₃ by over half."], "caution": "The crystal's structure or ground state is in some doubt; see the notes after the results.", "structure": {"cell": {"a": 4.136, "c": 5.898}, "sites": [["In", "1a", 0, 0, 0], ["Ga", "1c", 0.5, 0.5, 0.5], ["As", "2g", 0, 0.5, 0.2702]], "relaxed_in": "r²SCAN+rVV10", "starting_structure": "a calculated one from the Materials Project"}, "values": {"sites": {"In": {"Vzz_1e21_V_per_m2": -2.79, "asymmetry": 0.0, "isotope": "115In", "quadrupole_coupling_size_MHz": 52.1, "highest_NQR_line_MHz": 8.69}, "Ga": {"Vzz_1e21_V_per_m2": 1.33, "asymmetry": 0.0, "isotope": "69Ga", "quadrupole_coupling_size_MHz": 5.51, "highest_NQR_line_MHz": 2.76}, "As": {"Vzz_1e21_V_per_m2": -3.22, "asymmetry": 0.66, "Vzz_axis": "at right angles to c", "isotope": "75As", "quadrupole_coupling_size_MHz": 24.2, "highest_NQR_line_MHz": 13.0}}}, "ground_state": {"method": "r²SCAN+rVV10", "program": "dft", "energy_above_hull_meV_per_atom": 23, "magnetic_order": "none"}, "notes_on_the_results": {"notes": ["By Löwdin's projections, As's p orbital along the axis of Vzz holds 1.27 electrons, and the two across it 1.21 each on average. These counts move charge from anions to cations, so they compare only between sites with like neighbours, and to about 0.03 electron. In our tests an imbalance of under 0.2 electron followed the gradient poorly.", "The remaining notes are on the crystal's structure and ground state.", "Another structure of this formula, one from Alexandria in space group I-42d, lies 15 meV per atom below the crystal.", "In r²SCAN+rVV10, a gap as narrow as this crystal's is often half the real one, or less."]}, "run_times": {"this_property": ["r²SCAN+rVV10 single point with electric field gradients (4 atoms, 392 k-points): 9 s on 4 vCPUs (AMD EPYC).", "r²SCAN+rVV10 single point (4 atoms, 392 k-points): 11 s on 4 vCPUs (AMD EPYC).", "Together these used 80 vCPU-seconds."]}}